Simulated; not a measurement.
{"material": "amorphous SiO₂/largely crystalline HfO₂ with an oxide layer of 50% Ag and 50% Mg", "family": "dipole layers between amorphous silica and largely crystalline hafnia", "design": {"dopant": "Mg", "codopant": "Ag", "share": 50}, "added_cations_1e14_per_cm2": {"Ag": 3.63, "Mg": 3.63}, "method": "Learned potentials made this structure. NEP89 quenched the two films, and PET-MAD relaxed them, and then, with every mass set to 25 u, melted the middle of the stack at 5000 K, held it at 3200 K for 4.5 ps, cooled it to 1400 K in 9 ps and then to 100 K, and relaxed it. r²SCAN at 500 eV (PAW, Γ point, dipole correction) then relaxed it for up to 12 steps, towards 0.12 eV/Å. Atoms tagged 0 stayed where the potentials put them, and those tagged 2 moved as one body. The undoped stacks' and crystalline oxides' values were calculated beforehand in the DFT code, with the same PAW files. A threshold shift is the vacuum step of a blank, which is the same stack with a layer of HfO₂, less this stack's.", "check_against_measurements": "This method missed its check: for six elements, differences between mean shifts were 0.32 V off, where 0.25 was allowed and predicting no change gives 0.44. That supports a large change's direction, and not its size. The other quantities are unchecked. No measured shift was compared for Ag.", "limits": "There is no silicon channel, gate metal or fixed charge, and the layer was put at the interface by hand. The potentials have no explicit long-range electrostatics. PET-MAD's energies favour large dipoles more than r²SCAN's do, so it probably exaggerates differences between layers. The slab's free faces can set its gap. The melt's height is fixed by an assumed volume for each oxide, which the added thickness mostly repeats.", "note": "This is one small glass. Its step scatters from glass to glass by 0.6 to 1.2 V, depending on the layer, so only the mean of many is a prediction. A state's shares are as the DFT code divides it among the atoms, and another division would give other shares.", "zero_of_the_shifts": "The blank only adds HfO₂ to HfO₂, which should shift nothing, yet its vacuum step lies 0.26 ± 0.05 V from that of the stack with no layer, for an unknown cause. So the zero of these shifts is unsure by about that much, and those from the blank were mostly more negative than the measured ones.", "threshold_shift_of_all_cells_V": {"mean": -0.776, "standard_error": 0.081, "cells": 123, "mean_from_the_stack_with_no_layer": -0.506}, "r2SCAN": {"vacuum_step_hafnia_less_silica_eV": 0.744, "slab_gap_eV": 2.342, "highest_filled_state_shares": {"O": 0.49, "Si": 0.02, "Hf": 0.01, "Mg": 0.0, "Ag": 0.48}, "lowest_empty_state_shares": {"O": 0.51, "Si": 0.21, "Hf": 0.01, "Mg": 0.04, "Ag": 0.23}, "threshold_shift_V": -2.569, "largest_force_left_eV_per_angstrom": 0.102, "dopants": {"Ag": {"effective_coordination_number": 2.62, "oxygen_bond_angstrom": 2.247, "share_of_its_oxygens_on_Si": 0.62, "share_of_its_oxygens_on_Hf": 0.38}, "Mg": {"effective_coordination_number": 4.44, "oxygen_bond_angstrom": 2.041, "share_of_its_oxygens_on_Si": 0.61, "share_of_its_oxygens_on_Hf": 0.61}}, "Si_O_Si_bridges": 39, "oxygens_on_one_Si": 17, "O_O_bonds": 0}, "structure_from_the_learned_potentials": {"cell_angstrom": [10.5, 10.5, 28.0], "elements": "O Si O O O O O O Si Si O O O Si O O O Si O O Si O O O Si Si O Si Si Si Si O O O O O O Si Si O Si O Si O O O O O Si Si O O O Si O O O Si O O Si O Si O O Si Si O O O O O Hf O O O Hf O O O O O O O O O Hf O Hf O O O O O O O Hf O O O O O Hf O Hf O O O Hf O Hf Hf Hf O O O Hf O Hf Hf O O O Hf Hf O Hf O Hf O O Hf O O O Hf O Hf Hf Hf O Hf O O O Mg O Ag O Mg O Ag Ag Ag Mg O Mg O", "tags": "11000011000111110101000110110001100010001001010111000100100101010110100021211122221122221212212211122111121222221212111121122122212211111212211111111111111111", "positions_angstrom": [[4.119, 4.112, 14.608], [0.499, 1.51, 8.946], [7.84, 9.416, 5.519], [8.157, 5.403, 7.308], [1.144, 0.239, 5.766], [3.814, 4.537, 5.506], [7.186, 8.819, 10.03], [6.894, 0.884, 9.514], [5.002, 1.686, 6.041], [2.759, 5.348, 6.469], [5.724, 2.92, 5.295], [3.72, 9.417, 13.398], [4.705, 9.947, 9.837], [4.326, 7.906, 13.336], [5.2, 5.586, 9.888], [8.486, 6.378, 14.6], [7.448, 3.324, 8.817], [8.651, 5.226, 11.162], [1.737, 1.59, 7.888], [5.944, 7.922, 13.328], [8.158, 5.497, 5.681], [0.932, 2.723, 5.568], [3.029, 6.828, 5.887], [9.294, 4.967, 9.67], [0.21, 8.326, 16.133], [9.995, 9.21, 8.571], [9.803, 8.679, 10.066], [3.916, 3.264, 13.2], [6.322, 9.556, 6.085], [4.019, 7.942, 6.503], [8.679, 4.283, 8.359], [4.951, 4.111, 12.252], [8.436, 6.823, 11.348], [1.177, 5.092, 6.368], [6.14, 9.698, 7.703], [0.122, 8.522, 5.523], [1.481, 7.348, 15.855], [4.744, 5.787, 8.365], [5.435, 4.437, 5.75], [9.903, 0.354, 8.621], [5.652, 4.316, 10.85], [5.652, 0.36, 5.425], [0.051, 3.935, 6.146], [3.757, 7.058, 14.677], [9.838, 3.474, 7.54], [5.289, 2.969, 10.001], [8.956, 8.503, 7.559], [10.162, 8.986, 14.764], [3.057, 7.761, 15.96], [6.252, 2.242, 8.925], [4.578, 7.365, 7.94], [5.369, 8.294, 5.671], [9.338, 4.465, 5.192], [8.449, 8.41, 10.967], [8.583, 6.984, 5.281], [2.973, 9.179, 6.412], [0.529, 2.216, 10.316], [1.333, 9.26, 6.37], [5.412, 1.902, 7.586], [6.122, 5.638, 15.584], [9.041, 8.372, 5.937], [8.504, 9.154, 12.382], [1.845, 1.586, 6.268], [7.201, 4.532, 11.206], [5.596, 4.886, 7.312], [5.28, 4.263, 15.8], [6.206, 9.908, 9.307], [3.397, 1.702, 5.858], [6.668, 7.469, 17.813], [3.217, 5.222, 8.052], [0.969, 8.95, 7.926], [6.674, 5.241, 5.051], [6.387, 7.824, 22.522], [4.189, 1.716, 13.441], [10.343, 6.085, 22.896], [9.164, 6.183, 19.219], [0.776, 2.322, 16.506], [2.023, 1.027, 15.68], [2.285, 9.581, 22.943], [5.09, 9.572, 22.892], [2.604, 4.326, 21.119], [10.384, 4.337, 20.932], [6.145, 9.524, 19.017], [1.231, 6.257, 18.838], [2.286, 6.075, 22.937], [7.86, 0.827, 21.132], [6.386, 0.824, 22.519], [7.532, 9.577, 22.949], [7.882, 2.703, 17.398], [10.39, 0.828, 20.936], [6.359, 3.066, 15.972], [10.336, 2.588, 22.886], [2.61, 0.826, 21.128], [7.045, 4.725, 17.992], [5.14, 7.818, 20.934], [7.862, 7.831, 21.138], [4.91, 7.864, 18.802], [3.649, 7.156, 17.308], [9.401, 1.745, 16.473], [5.133, 4.323, 20.926], [2.28, 2.58, 22.938], [1.31, 1.417, 18.162], [5.415, 0.938, 18.774], [9.05, 9.293, 19.192], [10.355, 4.576, 18.755], [10.392, 7.842, 20.943], [3.604, 9.512, 19.151], [7.856, 4.332, 21.126], [3.724, 6.075, 21.409], [7.527, 2.577, 22.938], [8.974, 6.081, 21.422], [1.136, 4.329, 22.516], [7.7, 6.078, 16.696], [5.139, 0.82, 20.931], [4.306, 0.875, 17.138], [5.089, 6.068, 22.888], [7.679, 9.36, 17.714], [4.325, 4.384, 17.136], [10.446, 7.774, 18.902], [7.792, 8.155, 14.012], [5.085, 2.576, 22.885], [9.467, 7.597, 16.964], [1.283, 4.076, 17.403], [1.142, 7.831, 22.526], [1.136, 0.83, 22.52], [4.228, 5.967, 19.35], [3.725, 9.576, 21.414], [7.532, 6.074, 22.947], [8.97, 2.581, 21.412], [3.294, 9.322, 16.013], [10.342, 9.589, 22.907], [3.72, 2.577, 21.408], [4.06, 2.563, 19.33], [3.569, 6.934, 12.264], [6.577, 2.545, 19.049], [9.814, 4.741, 14.431], [7.475, 9.004, 15.691], [6.382, 4.325, 22.514], [2.526, 0.043, 17.595], [8.978, 9.581, 21.426], [2.61, 7.829, 21.131], [5.319, 4.128, 18.911], [9.217, 2.988, 19.02], [7.148, 0.752, 17.503], [0.928, 5.561, 14.173], [2.745, 5.431, 17.859], [9.218, 4.568, 16.544], [1.538, 9.292, 13.555], [0.013, 2.844, 14.164], [0.66, 3.166, 12.231], [9.604, 4.555, 12.266], [9.962, 0.692, 14.373], [4.389, 0.578, 11.627], [3.835, 8.143, 10.543], [3.785, 0.445, 14.924], [0.823, 9.144, 17.449], [2.705, 5.608, 13.506], [2.475, 3.726, 12.636]]}, "structure_after_r2SCAN": {"cell_angstrom": [10.5, 10.5, 28.0], "elements": "O Si O O O O O O Si Si O O O Si O O O Si O O Si O O O Si Si O Si Si Si Si O O O O O O Si Si O Si O Si O O O O O Si Si O O O Si O O O Si O O Si O Si O O Si Si O O O O O Hf O O O Hf O O O O O O O O O Hf O Hf O O O O O O O Hf O O O O O Hf O Hf O O O Hf O Hf Hf Hf O O O Hf O Hf Hf O O O Hf Hf O Hf O Hf O O Hf O O O Hf O Hf Hf Hf O Hf O O O Mg O Ag O Mg O Ag Ag Ag Mg O Mg O", "tags": "11000011000111110101000110110001100010001001010111000100100101010110100021211122221122221212212211122111121222221212111121122122212211111212211111111111111111", "positions_angstrom": [[3.765, 4.239, 14.474], [0.493, 1.514, 8.956], [7.84, 9.416, 5.519], [8.157, 5.403, 7.308], [1.144, 0.239, 5.766], [3.814, 4.537, 5.506], [7.116, 8.796, 9.952], [6.865, 0.89, 9.525], [5.002, 1.686, 6.041], [2.759, 5.348, 6.469], [5.724, 2.92, 5.295], [3.354, 9.504, 13.293], [4.648, 9.991, 9.797], [3.986, 8.001, 13.251], [5.16, 5.604, 9.889], [8.15, 6.442, 14.502], [7.448, 3.324, 8.817], [8.537, 5.261, 11.139], [1.737, 1.59, 7.888], [5.609, 8.027, 13.235], [8.158, 5.497, 5.681], [0.932, 2.723, 5.568], [3.029, 6.828, 5.887], [9.241, 4.986, 9.676], [-0.267, 8.4, 16.038], [9.995, 9.21, 8.571], [9.746, 8.698, 10.067], [3.657, 3.327, 13.109], [6.322, 9.556, 6.085], [4.019, 7.942, 6.503], [8.679, 4.283, 8.359], [4.786, 4.092, 12.198], [8.324, 6.853, 11.29], [1.177, 5.092, 6.368], [6.14, 9.698, 7.703], [0.122, 8.522, 5.523], [1.017, 7.478, 15.664], [4.744, 5.787, 8.365], [5.435, 4.437, 5.75], [9.903, 0.354, 8.621], [5.556, 4.317, 10.847], [5.652, 0.36, 5.425], [0.051, 3.935, 6.146], [3.365, 7.162, 14.573], [9.838, 3.474, 7.54], [5.244, 2.989, 9.954], [8.956, 8.503, 7.559], [9.653, 9.077, 14.693], [2.596, 7.847, 15.826], [6.243, 2.251, 8.932], [4.578, 7.365, 7.94], [5.369, 8.294, 5.671], [9.338, 4.465, 5.192], [8.356, 8.438, 10.934], [8.583, 6.984, 5.281], [2.973, 9.179, 6.412], [0.469, 2.228, 10.318], [1.333, 9.26, 6.37], [5.412, 1.902, 7.586], [5.738, 5.739, 15.467], [9.041, 8.372, 5.937], [8.282, 9.219, 12.32], [1.845, 1.586, 6.268], [7.101, 4.541, 11.201], [5.596, 4.886, 7.312], [4.882, 4.381, 15.704], [6.156, 9.927, 9.302], [3.397, 1.702, 5.858], [6.168, 7.519, 17.748], [3.217, 5.222, 8.052], [0.969, 8.95, 7.926], [6.674, 5.241, 5.051], [5.842, 7.894, 22.401], [3.898, 1.782, 13.404], [9.798, 6.156, 22.774], [8.653, 6.253, 19.079], [0.304, 2.363, 16.391], [1.547, 1.073, 15.544], [1.74, 9.652, 22.822], [4.545, 9.643, 22.771], [2.058, 4.396, 20.998], [9.839, 4.407, 20.811], [5.609, 9.599, 18.907], [0.728, 6.312, 18.716], [1.74, 6.146, 22.816], [7.314, 0.897, 21.01], [5.84, 0.895, 22.398], [6.986, 9.648, 22.828], [7.396, 2.743, 17.301], [9.845, 0.899, 20.814], [5.913, 3.143, 15.845], [9.79, 2.659, 22.765], [2.064, 0.897, 21.006], [6.557, 4.783, 17.872], [4.595, 7.889, 20.813], [7.317, 7.902, 21.017], [4.398, 7.927, 18.696], [3.138, 7.236, 17.19], [8.91, 1.817, 16.334], [4.588, 4.393, 20.805], [1.734, 2.651, 22.816], [0.812, 1.444, 18.042], [4.909, 1.023, 18.673], [8.542, 9.353, 19.072], [9.847, 4.638, 18.611], [9.847, 7.913, 20.822], [3.071, 9.578, 19.03], [7.311, 4.403, 21.005], [3.178, 6.146, 21.288], [6.981, 2.648, 22.816], [8.429, 6.152, 21.301], [0.59, 4.4, 22.394], [7.266, 6.161, 16.646], [4.594, 0.89, 20.81], [3.825, 0.939, 17.011], [4.543, 6.139, 22.766], [7.155, 9.422, 17.639], [3.878, 4.493, 16.999], [9.954, 7.83, 18.802], [7.478, 8.227, 13.951], [4.539, 2.647, 22.764], [9.02, 7.633, 16.86], [0.819, 4.116, 17.288], [0.596, 7.902, 22.404], [0.591, 0.9, 22.399], [3.701, 6.029, 19.224], [3.18, 9.647, 21.293], [6.986, 6.144, 22.826], [8.424, 2.652, 21.291], [2.829, 9.406, 15.878], [9.796, 9.66, 22.785], [3.175, 2.647, 21.287], [3.546, 2.646, 19.187], [3.286, 7.001, 12.159], [6.072, 2.619, 18.939], [9.512, 4.829, 14.43], [7.017, 9.013, 15.621], [5.836, 4.396, 22.393], [2.033, 0.084, 17.49], [8.433, 9.652, 21.305], [2.065, 7.899, 21.01], [4.819, 4.203, 18.806], [8.715, 3.049, 18.9], [6.649, 0.814, 17.406], [0.684, 5.522, 14.175], [2.253, 5.493, 17.738], [8.803, 4.666, 16.51], [1.139, 9.609, 13.601], [-0.315, 2.911, 14.164], [0.433, 3.208, 12.276], [9.452, 4.608, 12.263], [9.393, 0.791, 14.253], [4.232, 0.55, 11.642], [3.708, 8.215, 10.49], [3.428, 0.591, 14.946], [0.353, 9.2, 17.346], [2.425, 5.664, 13.418], [2.248, 3.799, 12.488]]}, "run_times": ["melt and quench of 2 cells with the learned potential PET-MAD, 64 runs (158 atoms): 2,712 to 5,168 s each on 4 vCPUs (AMD EPYC, Intel Xeon).", "r²SCAN relaxation, 124 runs (158 atoms): 103 to 993 s each on 16 vCPUs (AMD EPYC, Intel Xeon).", "HSE06 single point, 3 runs (158 atoms): 887 to 1,082 s each on 16 vCPUs (Intel Xeon)."]}